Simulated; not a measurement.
{"formula": "FeSe2", "space_group": "Pa-3", "property": "lattice thermal conductivity", "of": {"temperature_K": 600}, "method": {"name": "the phonons' Boltzmann equation with three-phonon, four-phonon and isotope scattering, and wave-like tunnelling between branches, on forces from r²SCAN", "program": "The DFT code, phono3py 4.13 and FourPhonon 1.3, with our own scripts for the force constants", "known_error": "In our test of r²SCAN near 300 K on 44 crystals that are bonded in three dimensions, it lay typically 13% above single crystals' measured values and 50% above polycrystals', and one in ten was off by a factor of 2."}, "notes": ["The conductivity is a mean over directions, for the perfect lattice as it is at 0 K, whether or not that survives to this temperature.", "The force constants were fitted to the forces in 62 randomly displaced supercells, with Born charges found by perturbation theory with r²SCAN.", "The strongest bonds set the cubic forces' share, which says little of a loosely held atom.", "The carriers' medians are weighted by the heat that each mode carries, and that of the free path needn't be the product of the other two. These medians follow whichever modes still carry the heat, so more scattering can raise them.", "Branches are counted from the lowest at each wavevector.", "The phonons' mesh has 729 wavevectors, and a listed mode's share of the heat is that of all its equivalent wavevectors together. The modes nearest Γ also stand for the longer waves that the mesh misses, so their shares, and those of the lowest frequencies, depend on the mesh.", "Tunnelling between branches is in the conductivity, and is left out of the shares of the heat and of the medians.", "The grains' walls are taken to scatter every phonon.", "Wavevectors q are in the reciprocal axes of the conventional cell.", "The remaining notes are on the crystal's structure and ground state.", "A real form can lie above another if it is made at high pressure or temperature. DFT can also misrank two forms, as r²SCAN puts rutile above anatase, and hcp Co above bcc."], "caution": "The crystal's structure or ground state is in some doubt; see the notes after the results.", "values": {"conductivity_W_per_m_K": 9.9, "isotopically_pure_conductivity_W_per_m_K": 11, "conductivity_in_100_nm_grains_W_per_m_K": 7.8, "frequency_below_which_heat_is_carried_in_100_nm_grains_cm-1": {"50%": 126, "90%": 210}, "percent_of_heat_by_the_lowest_three_branches_in_100_nm_grains": 51, "lattice_thermal_diffusivity_mm2_per_s": 3.9, "isochoric_heat_capacity_MJ_per_m3_K": 2.52, "heat_carriers": {"median_free_path_nm": 16, "median_speed_km_per_s": 3.0, "median_lifetime_ps": 5.9, "percent_of_heat_capacity_that_carries_half_the_heat": 4.6}, "frequency_below_which_heat_is_carried_cm-1": {"50%": 113, "90%": 206}, "percent_of_heat_by_frequency_cm-1": {"0 to 25": 4, "25 to 50": 9, "50 to 75": 14, "75 to 100": 15, "100 to 125": 15, "125 to 150": 9, "150 to 175": 10, "175 to 200": 11, "200 to 225": 8, "over 225": 5}, "percent_of_heat_by_branch": {"1": 22, "2": 19, "3": 17, "4": 5, "5": 5, "6": 2, "7 to 36": 30}, "modes_that_carry_the_most_heat": [{"branch": 3, "at": "q = (1/9, 1/9, 0)", "equivalent_wavevectors": 12, "frequency_cm-1": 54, "speed_km_per_s": 5.8, "lifetime_ps": 17, "percent_of_heat": 3.3}, {"branch": 1, "at": "q = (1/9, 1/9, 0)", "equivalent_wavevectors": 12, "frequency_cm-1": 32, "speed_km_per_s": 3.5, "lifetime_ps": 34, "percent_of_heat": 2.5}, {"branch": 3, "at": "q = (1/9, 0, 0)", "equivalent_wavevectors": 6, "frequency_cm-1": 41, "speed_km_per_s": 6.3, "lifetime_ps": 17, "percent_of_heat": 2.4}, {"branch": 2, "at": "q = (1/9, 0, 0)", "equivalent_wavevectors": 6, "frequency_cm-1": 23, "speed_km_per_s": 3.5, "lifetime_ps": 50, "percent_of_heat": 2.1}, {"branch": 1, "at": "q = (1/9, 0, 0)", "equivalent_wavevectors": 6, "frequency_cm-1": 23, "speed_km_per_s": 3.5, "lifetime_ps": 50, "percent_of_heat": 2.0}, {"branch": 3, "at": "q = (2/9, 1/9, 1/9)", "equivalent_wavevectors": 24, "frequency_cm-1": 91, "speed_km_per_s": 5.4, "lifetime_ps": 5.5, "percent_of_heat": 1.5}, {"branch": 2, "at": "q = (1/9, 1/9, 0)", "equivalent_wavevectors": 12, "frequency_cm-1": 39, "speed_km_per_s": 4.2, "lifetime_ps": 13, "percent_of_heat": 1.4}, {"branch": 3, "at": "q = (1/9, 1/9, 1/9)", "equivalent_wavevectors": 8, "frequency_cm-1": 64, "speed_km_per_s": 5.6, "lifetime_ps": 12, "percent_of_heat": 1.3}], "heat_capacity_weighted_anharmonic_linewidth_percent_of_frequency": 0.61, "cubic_forces_at_classical_thermal_displacements_percent_of_harmonic": 15, "four_phonon_percent_of_heat_carrying_phonons_scattering": 10, "tunnelling_percent_of_conductivity": 4}, "structure": {"cell": {"a": 5.771}, "sites": [["Fe", "4a", 0, 0, 0], ["Se", "8c", 0.3775, 0.3775, 0.3775]], "relaxed_in": "r²SCAN", "starting_structure": "a calculated one from the Materials Project"}, "ground_state": {"method": "r²SCAN", "program": "dft", "energy_above_hull_meV_per_atom": 52, "magnetic_order": "none"}, "notes_on_the_results": {"notes": ["The conductivity would be 15% higher without four-phonon scattering, and 3% lower in the relaxation-time approximation.", "Our own correction for the longest sound waves, which phono3py's mesh samples poorly, gives 6% of the conductivity.", "Tunnelling isn't calculated again for the mean values without four-phonon scattering, with one isotope of each element and in grains, but is held at 0.38 W/(m K).", "By the fitted force constants, the lowest optical mode at Γ is 147 cm⁻¹, with 82% of its kinetic energy on Se and 18% on Fe; and the lowest mode of the waves that double the cell, at X, is 95 cm⁻¹, moving the atoms mostly across the wavevector, with 77% of its kinetic energy on Se and 23% on Fe.", "A separate calculation of its harmonic spectrum, by frozen waves, found no imaginary mode at its own wavevectors.", "The remaining notes are on the crystal's structure and ground state.", "Another structure of this formula, a measured one (COD 9017436) in space group Pnnm, lies 31 meV per atom below the crystal.", "In r²SCAN, a gap as narrow as this crystal's is often half the real one, or less."]}, "run_times": {"this_property": ["Drawing of randomly displaced supercells: 1 s on 4 vCPUs (AMD EPYC).", "r²SCAN single point, 66 runs: from 18 s (36 atoms, 30 k-points) to 1.7 min (60 atoms, 72 k-points) on 16 vCPUs, summing to 58 min.", "r²SCAN DFPT permittivity and Born charges with their ground state (12 atoms, 250 k-points, further k-points of its own for the field's response): 43 s on 16 vCPUs (AMD EPYC).", "phono3py and FourPhonon, phonon Boltzmann transport with three-phonon scattering and randomly sampled four-phonon processes, after a fit of force constants to given forces (12 atoms, 729 three-phonon q-points): 1.8 min on 16 vCPUs (AMD EPYC).", "Together these used 16 vCPU-hours."]}}